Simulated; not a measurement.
{"formula": "Tl2YUS4", "space_group": "P2/m", "property": "band gap", "method": {"name": "HSE06, without phonons or spin–orbit coupling", "program": "dft", "known_error": "We have no test on such magnets, and in our tests on four magnetic dioxides of actinides HSE06 missed the measured gap by 0.3 eV on average."}, "notes": ["Whether the gap is direct is judged in the zone of the magnetic cell, which is twice as large as the crystal's primitive cell and folds its bands.", "Spin–orbit coupling, which is left out, may narrow or close this gap.", "In our tests on 202 insulators with thallium, it took 0.15 eV off the gap in the median, and up to 1.0.", "HSE06 with spin–orbit coupling isn't set up here for magnets.", "The remaining notes are on the crystal's structure and ground state.", "A partly filled 5f shell has several states in r²SCAN, and a calculation can end in one that is up to 0.1 eV per atom above the lowest, with another gap and another ranking of the magnetic orders.", "The ground state's moments on uranium are the spins alone, without the orbital moments that spin–orbit coupling brings. The real moments on uranium, and their order, may be quite different, or they may vanish.", "r²SCAN puts the filled 5f levels of uranium too high and the empty ones too low, so the real gap may be much wider than r²SCAN's.", "r²SCAN+rVV10 can choose the wrong magnetic order, or give one to a crystal that really has none."], "structure": {"cell": {"a": 6.994, "b": 4.034, "c": 7.844, "beta": 107.25}, "sites": [["Tl", "1a", 0, 0, 0], ["Tl", "1e", 0.5, 0.5, 0], ["Y", "1f", 0, 0.5, 0.5], ["U", "1g", 0.5, 0, 0.5], ["S", "2m", 0.2294, 0, 0.7005], ["S", "2n", 0.2606, 0.5, 0.2966]], "relaxed_in": "r²SCAN+rVV10", "starting_structure": "a calculated one from the Alexandria database"}, "values": {"band_gap_eV": 0.79, "gap_type": "indirect", "least_direct_gap_eV": 0.99, "band_gap_with_spin_orbit_eV": null}, "ground_state": {"method": "r²SCAN+rVV10", "program": "dft", "energy_above_hull_meV_per_atom": 33, "band_gap_eV": 0.21, "band_gap_with_spin_orbit_eV": 0.0, "magnetic_order": "antiferromagnetic"}, "run_times": {"this_property": ["HSE06 single point with band energies, 4 runs (16 atoms, 20 k-points, spin-polarised): from 9.2 min (bands at 10 k-points) to 28 min (bands at 14 k-points) on 16 vCPUs (Intel Xeon), summing to 90 min.", "PBEsol+U single point, 2 runs (16 atoms, 8 k-points, spin-polarised): 15 to 95 s each on 4 vCPUs (Intel Xeon).", "PBEsol+U search for the lowest filling of the orbitals (16 atoms, 8 k-points, spin-polarised, light settings): 2.3 min on 4 vCPUs (Intel Xeon).", "Together these used 24 vCPU-hours."]}}